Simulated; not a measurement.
{"formula": "Ba6RhI3Br2", "space_group": "C2/m", "property": "Bader charges", "method": {"name": "r²SCAN+rVV10, with Bader's analysis of the density", "program": "our DFT code", "known_error": "In our tests on over 100 crystals, our DFT code's and VASP's mean charges of an element differed by 0.01 e in the median, and by about 0.3 e at most, in perchlorates, where our DFT code's match a calculation with all the electrons."}, "notes": ["A Bader charge is not an oxidation state: in a salt it's usually smaller, and in an alloy it also counts how the atoms share the space.", "Our own script averages the atoms' charges, and gives any maximum of the density on a bond between two like atoms of a non-metal or metalloid to those atoms.", "Electrons between the atoms, as in an electride, count as an atom's unless the density has a maximum there.", "The values leave out spin–orbit coupling.", "The remaining notes are on the crystal's structure and ground state.", "Without a U, r²SCAN+rVV10 can turn an insulating oxide or halide with moments into a metal.", "r²SCAN+rVV10 can give a metal moments that are too large, or that the real one lacks, and can choose the wrong order."], "structure": {"cell": {"a": 8.364, "b": 14.271, "c": 8.501, "beta": 108.39}, "sites": [["Ba", "4i", 0.2269, 0, 0.7732], ["Ba", "8j", 0.22, 0.1506, 0.2102], ["Rh", "2a", 0, 0, 0], ["I", "2d", 0, 0.5, 0.5], ["I", "4h", 0, 0.1842, 0.5], ["Br", "4g", 0, 0.3358, 0]], "relaxed_in": "r²SCAN+rVV10", "starting_structure": "a calculated one from the Alexandria database"}, "values": {"mean_charges_e": {"Ba": 1.18, "Rh": -2.46, "I": -0.92, "Br": -0.93}, "mean_basin_volumes_Å3": {"Ba": 31.8, "Rh": 49.8, "I": 53.2, "Br": 40.6}}, "ground_state": {"method": "r²SCAN+rVV10", "program": "our DFT code", "energy_above_hull_meV_per_atom": 26, "magnetic_order": "antiferromagnetic"}, "run_times": {"this_property": ["Our DFT code, r²SCAN+rVV10 single point with Bader charges (24 atoms, 108 k-points, spin-polarised): 3.0 min on 16 vCPUs (Intel Xeon)."]}}